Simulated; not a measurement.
{"formula": "KSrVSe4", "space_group": "P2_1/m", "property": "effective masses", "method": {"name": "r²SCAN+rVV10 without spin–orbit coupling or phonons, as the bare bands' conductivity masses, averaged over each edge's carriers at 300 K", "program": "The DFT code and BoltzTraP2 26.3.1", "known_error": "In our tests against HSE06 with spin–orbit coupling, r²SCAN's mean masses were 8% off for the electrons of 12 semiconductors and 13% off for the holes of nine, which were mostly too light."}, "notes": ["A carrier's mass is the harmonic mean over directions.", "The distance to the next band is the least at one k-point, among the states within 0.1 eV of the edge.", "Coordinates of k are in the reciprocal axes of the conventional cell.", "The remaining notes are on the crystal's structure and ground state.", "The gap in r²SCAN+rVV10 is typically 20 to 30% too narrow, by our tests."], "structure": {"cell": {"a": 6.889, "b": 6.906, "c": 8.99, "beta": 108.12}, "sites": [["K", "2e", 0.2134, 0.25, 0.4257], ["Sr", "2e", 0.2711, 0.25, 0.9545], ["V", "2e", 0.7001, 0.25, 0.802], ["Se", "2e", 0.8788, 0.25, 0.0614], ["Se", "2e", 0.9037, 0.25, 0.6469], ["Se", "4f", 0.4851, 0.5077, 0.7489]], "relaxed_in": "r²SCAN+rVV10", "starting_structure": "a calculated one from the Alexandria database"}, "values": {"electron_mass_mₑ": 1.6, "electron_masses_by_direction_mₑ": {"along b": 0.86, "at 4° from [10−1]": 2.1, "at 12° from [101]": 3.9}, "electron_density_of_states_mass_mₑ": 1.9, "effective_density_of_conduction_states_at_300_K_per_cm3": 6.4e+19, "conduction_bottom_at": "Γ", "distance_to_the_next_conduction_band_eV": 0.17, "hole_mass_mₑ": 0.95, "hole_masses_by_direction_mₑ": {"along b": 0.39, "at 20° from [10−1]": 2.2, "at 4° from [101]": 7.3}, "hole_density_of_states_mass_mₑ": 2.8, "effective_density_of_valence_states_at_300_K_per_cm3": 1.2e+20, "valence_top_at": "near k = (0.27, 0, 0)", "distance_to_the_next_valence_band_eV": 0.07}, "ground_state": {"method": "r²SCAN+rVV10", "program": "dft", "energy_above_hull_meV_per_atom": 0, "magnetic_order": "none"}, "run_times": {"this_property": ["r²SCAN+rVV10 single point with band energies, 6 runs (14 atoms, 24 k-points): from 15 s (bands at 42 k-points) to 39 s (bands at 320 k-points) on 16 vCPUs (Intel Xeon), summing to 2.5 min.", "r²SCAN+rVV10 single point with band energies (14 atoms, 24 k-points, bands at 1 k-point): 14 s on 4 vCPUs (Intel Xeon).", "BoltzTraP2, band interpolation and Boltzmann transport (14 atoms, 7 bands, 547 irreducible k-points): 18 s on 4 vCPUs (AMD EPYC).", "Together these used 43 vCPU-minutes."]}}